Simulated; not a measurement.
{"formula": "CoP", "space_group": "Pnma", "property": "phonon spectrum", "method": {"name": "harmonic phonons by finite displacements in r²SCAN", "program": "The DFT code for the forces and phonopy 4.13 for the interpolation, with our own scripts for the force constants and sums", "known_error": "In our tests on crystals that r²SCAN makes magnetic metals, the highest optical frequency at Γ, without any longitudinal shift, was typically 4% from the measured one and at worst 19% (12 crystals), but it gave a stable ferromagnet (hcp Co) a large imaginary mode in two programs."}, "notes": ["The force constants are from frozen waves at 10 distinct wavevectors, on a superlattice that is at least 11 Å across.", "The electrons are smeared by 0.15 eV, which weakens any anomaly that comes from the Fermi surface.", "The sums over the modes are given whether or not the crystal survives to each temperature, and leave out anharmonicity, thermal expansion, the electrons' part and the spins' part.", "The k-points can move a metal's low modes far: in our tests a denser mesh raised one by half in one metal, and made a large imaginary one real in another.", "The spectrum is that of this magnetic state, and weak moments that the real metal lacks could hide an instability.", "An instability that the Fermi surface causes between the calculated wavevectors could be missed, as could a weak one to a uniform strain.", "The Debye temperature is that of a Debye spectrum with the same mean frequency, and can lie far from the usual one, which rests on the sound waves.", "The dispersion's lines are in the reciprocal axes of the conventional cell, and run from Γ up to the wave that doubles the primitive cell. A point with * is interpolated, which is least sure for the lowest branches, and can make a real mode imaginary.", "Wavevectors q are in the reciprocal axes of the conventional cell."], "caution": "The crystal's structure or ground state is in some doubt; see the notes after the results.", "structure": {"cell": {"a": 5.004, "b": 3.259, "c": 5.546}, "sites": [["Co", "4c", -0.0015, 0.25, 0.2014], ["P", "4c", 0.1923, 0.25, 0.581]], "relaxed_in": "r²SCAN", "starting_structure": "a measured one from the Crystallography Open Database"}, "values": {"has_imaginary_modes": false, "highest_frequency_cm-1": 451, "optical_frequencies_at_gamma_cm-1": [145, 149, 166, 182, 183, 232, 244, 264, 278, 282, 319, 322, 323, 329, 336, 336, 341, 382, 411, 434, 446], "frequencies_at_zone_boundary_cm-1": {"q = (0, 0, 1/2)": [108, 108, 126, 126, 154, 154, 188, 188, 214, 214, 260, 260, 312, 312, 323, 323, 332, 332, 336, 336, 410, 410, 442, 442], "q = (1/2, 0, 0)": [113, 113, 133, 133, 161, 161, 215, 215, 238, 238, 252, 252, 280, 280, 327, 327, 328, 328, 337, 337, 395, 395, 435, 435], "q = (1/2, 0, 1/2)": [127, 127, 148, 148, 157, 157, 179, 179, 228, 228, 257, 257, 299, 299, 305, 305, 332, 332, 335, 335, 420, 420, 436, 436], "q = (0, 1/2, 1/2)": [156, 156, 164, 164, 174, 174, 208, 208, 246, 246, 267, 267, 276, 276, 313, 313, 359, 359, 377, 377, 407, 407, 434, 434], "q = (0, 1/2, 0)": [158, 158, 166, 166, 192, 192, 209, 209, 220, 220, 272, 272, 288, 288, 302, 302, 364, 364, 386, 386, 400, 400, 426, 426], "q = (1/2, 1/2, 1/2)": [162, 162, 162, 162, 213, 213, 213, 213, 248, 248, 248, 248, 276, 276, 276, 276, 378, 378, 378, 378, 414, 414, 414, 414], "q = (1/2, 1/2, 0)": [179, 179, 179, 179, 206, 206, 206, 206, 245, 245, 245, 245, 278, 278, 278, 278, 382, 382, 382, 382, 403, 403, 403, 403]}, "dispersion_cm-1": {"(ζ, 0, 0)": {"ζ = 0": [0, 0, 0, 145, 149, 166, 182, 183, 232, 244, 264, 278, 282, 319, 322, 323, 329, 336, 337, 341, 382, 411, 434, 446], "ζ = 1/8*": [32, 39, 63, 143, 151, 166, 175, 192, 231, 243, 264, 279, 286, 314, 317, 324, 330, 336, 336, 340, 383, 411, 433, 445], "ζ = 1/4*": [63, 75, 123, 137, 153, 166, 166, 204, 232, 239, 262, 278, 300, 300, 304, 325, 332, 336, 336, 337, 385, 408, 431, 443], "ζ = 3/8*": [91, 107, 128, 152, 157, 164, 177, 218, 231, 239, 257, 274, 278, 289, 315, 325, 331, 334, 335, 337, 389, 403, 432, 439], "ζ = 1/2": [113, 113, 133, 133, 161, 161, 215, 215, 238, 238, 252, 252, 280, 280, 327, 327, 328, 328, 337, 337, 395, 395, 435, 435]}, "(0, ζ, 0)": {"ζ = 0": [0, 0, 0, 145, 149, 166, 182, 183, 232, 244, 264, 278, 282, 319, 322, 323, 329, 336, 337, 341, 382, 411, 434, 446], "ζ = 1/8*": [52, 52, 88, 145, 155, 171, 182, 186, 229, 249, 261, 277, 279, 310, 317, 324, 341, 342, 346, 351, 384, 410, 427, 444], "ζ = 1/4*": [99, 104, 149, 150, 168, 179, 187, 197, 222, 251, 261, 275, 276, 299, 310, 323, 350, 358, 366, 373, 391, 407, 413, 438], "ζ = 3/8*": [136, 148, 161, 165, 184, 185, 200, 212, 216, 235, 271, 274, 275, 293, 304, 314, 358, 364, 382, 384, 402, 403, 411, 433], "ζ = 1/2": [158, 158, 166, 166, 192, 192, 209, 209, 220, 220, 272, 272, 288, 288, 302, 302, 364, 364, 386, 386, 400, 400, 426, 426]}, "(0, 0, ζ)": {"ζ = 0": [0, 0, 0, 145, 149, 166, 182, 183, 232, 244, 264, 278, 282, 319, 322, 323, 329, 336, 337, 341, 382, 411, 434, 446], "ζ = 1/8*": [30, 35, 53, 143, 150, 164, 179, 185, 231, 246, 260, 276, 284, 319, 322, 325, 329, 335, 336, 341, 385, 414, 431, 448], "ζ = 1/4*": [59, 68, 103, 138, 151, 160, 170, 190, 228, 246, 250, 272, 290, 320, 323, 327, 330, 331, 335, 340, 393, 421, 425, 451], "ζ = 3/8*": [85, 99, 126, 139, 152, 157, 162, 197, 221, 225, 255, 267, 300, 319, 323, 325, 330, 333, 333, 339, 401, 418, 431, 449], "ζ = 1/2": [108, 108, 126, 126, 154, 154, 188, 188, 214, 214, 260, 260, 312, 312, 323, 323, 332, 332, 336, 336, 410, 410, 442, 442]}}, "density_of_states": {"bin_width_cm-1": 25, "percent_of_modes": [0, 0, 0, 1, 2, 5, 12, 8, 7, 7, 10, 8, 7, 6, 7, 6, 9, 5, 0]}, "mean_frequency_cm-1": 274, "mean_frequency_by_element_cm-1": {"Co": 222, "P": 327}, "debye_temperature_of_the_mean_frequency_K": 526, "widest_gap_cm-1": 0, "zero_point_energy_meV_per_atom": 51.0, "vibrational_free_energy_meV_per_atom": {"50 K": 51, "100 K": 50, "200 K": 40, "298 K": 22, "600 K": -73, "1000 K": -257}, "vibrational_entropy_J_per_K_mol_atoms": {"50 K": 0.7, "100 K": 4.2, "200 K": 13.7, "298 K": 21.6, "600 K": 37.7, "1000 K": 50.1}, "isochoric_heat_capacity_J_per_K_mol_atoms": {"50 K": 2.1, "100 K": 9.0, "200 K": 18.0, "298 K": 21.4, "600 K": 24.0, "1000 K": 24.6}, "isochoric_specific_heat_at_298_K_J_per_g_K": 0.475, "mean_on_site_force_constant_N_per_m": {"Co": 191, "P": 208}, "rms_displacement_along_one_axis_at_298_K_Å": {"Co": 0.063, "P": 0.061}, "rms_displacement_along_one_axis_at_0_K_Å": {"Co": 0.038, "P": 0.043}, "rms_displacement_by_axis_at_298_K_Å": {"Co": {"a": 0.056, "b": 0.07, "c": 0.061}, "P": {"a": 0.063, "b": 0.061, "c": 0.06}}}, "measured": ["Measured: standard entropy 43.9 J/(mol K) (298 K).", "Measured: standard entropy 43.9 J/(mol K), or 21.9 J/(K·mol of atoms) (298 K)."], "ground_state": {"method": "r²SCAN", "program": "dft", "energy_above_hull_meV_per_atom": 0, "magnetic_order": "ferromagnetic"}, "notes_on_the_results": {"notes": ["The zone's boundary is listed only where a wave doubles the cell. The softest mode there has 74% of its kinetic energy on Co and 26% on P, and moves the atoms mostly along b. Co moves furthest.", "The spectrum has no gap wider than 6 cm⁻¹.", "The forces are those of its calculated ferromagnetic order at 0 K.", "The remaining notes are on the crystal's structure and ground state.", "Learned potentials relaxed some other structures of this formula and put them higher, and DFT didn't calculate them, so one may still be lower.", "DFT often gives a metal weak moments that the real one lacks, so this one's may not be real."]}, "run_times": {"this_property": ["r²SCAN single point, 45 runs (spin-polarised): from 26 s (8 atoms, 1,152 k-points) to 13 min (32 atoms, 288 k-points) on 16 vCPUs, summing to 2.3 h.", "phonopy, phonon spectrum and thermal properties from given force constants (8 atoms): 2 s on 4 vCPUs (AMD EPYC).", "phonopy, phonon density of states from given force constants (8 atoms): 2 s on 4 vCPUs (AMD EPYC).", "phonopy, phonon dispersion from given force constants (8 atoms): 2 s on 4 vCPUs (AMD EPYC).", "Together these used 37 vCPU-hours."]}}